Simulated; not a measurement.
{"material": "amorphous SiO₂/largely crystalline HfO₂ with an oxide layer of 75% Y and 25% Sr", "family": "dipole layers between amorphous silica and largely crystalline hafnia", "design": {"dopant": "Sr", "codopant": "Y", "share": 75}, "added_cations_1e14_per_cm2": {"Sr": 1.81, "Y": 5.44}, "method": "Learned potentials made this structure. NEP89 quenched the two films, and PET-MAD relaxed them, and then, with every mass set to 25 u, melted the middle of the stack at 5000 K, held it at 3200 K for 4.5 ps, cooled it to 1400 K in 9 ps and then to 100 K, and relaxed it. r²SCAN at 500 eV (PAW, Γ point, dipole correction) then relaxed it for up to 12 steps, towards 0.12 eV/Å. Atoms tagged 0 stayed where the potentials put them, and those tagged 2 moved as one body. The undoped stacks' and crystalline oxides' values were calculated beforehand in the DFT code, with the same PAW files. A threshold shift is the vacuum step of a blank, which is the same stack with a layer of HfO₂, less this stack's.", "check_against_measurements": "This method missed its check: for six elements, differences between mean shifts were 0.32 V off, where 0.25 was allowed and predicting no change gives 0.44. That supports a large change's direction, and not its size. The other quantities are unchecked. Measured with Sr alone, in other stacks: the most negative of five caps of unknown dose (Kirsch et al., Applied Physics Letters, 2008), whose shifts were 0.25 to 0.6 V in size (Sivasubramani et al., VLSI Symposium 2007). Measured with Y alone, in other stacks: −0.14 V for 0.1 nm of its oxide, and −0.22 V for 0.7 nm (Zheng et al., IEEE Transactions on Electron Devices, 2022).", "limits": "There is no silicon channel, gate metal or fixed charge, and the layer was put at the interface by hand. The potentials have no explicit long-range electrostatics. PET-MAD's energies favour large dipoles more than r²SCAN's do, so it probably exaggerates differences between layers. The slab's free faces can set its gap. The melt's height is fixed by an assumed volume for each oxide, which the added thickness mostly repeats.", "note": "This is one small glass. Its step scatters from glass to glass by 0.6 to 1.2 V, depending on the layer, so only the mean of many is a prediction. A state's shares are as the DFT code divides it among the atoms, and another division would give other shares.", "zero_of_the_shifts": "The blank only adds HfO₂ to HfO₂, which should shift nothing, yet its vacuum step lies 0.26 ± 0.05 V from that of the stack with no layer, for an unknown cause. So the zero of these shifts is unsure by about that much, and those from the blank were mostly more negative than the measured ones.", "threshold_shift_of_all_cells_V": {"mean": -0.587, "standard_error": 0.08, "cells": 128, "mean_from_the_stack_with_no_layer": -0.322}, "r2SCAN": {"vacuum_step_hafnia_less_silica_eV": -0.658, "slab_gap_eV": 4.342, "highest_filled_state_shares": {"O": 0.95, "Si": 0.0, "Hf": 0.04, "Sr": 0.0, "Y": 0.0}, "lowest_empty_state_shares": {"O": 0.58, "Si": 0.06, "Hf": 0.05, "Sr": 0.17, "Y": 0.14}, "threshold_shift_V": -0.369, "largest_force_left_eV_per_angstrom": 0.103, "dopants": {"Sr": {"effective_coordination_number": 3.97, "oxygen_bond_angstrom": 2.473, "share_of_its_oxygens_on_Si": 0.5, "share_of_its_oxygens_on_Hf": 0.62}, "Y": {"effective_coordination_number": 5.08, "oxygen_bond_angstrom": 2.254, "share_of_its_oxygens_on_Si": 0.52, "share_of_its_oxygens_on_Hf": 0.57}}, "Si_O_Si_bridges": 41, "oxygens_on_one_Si": 14, "O_O_bonds": 0}, "structure_from_the_learned_potentials": {"cell_angstrom": [10.5, 10.5, 29.0], "elements": "O Si O Si O O O O O O Si O Si O O O O Si O Si O O O Si O O Si O O O O Si Si Si O O Si O Si O O O O O O O Si Si Si O Si O Si Si O Si O O O O Si O Si Si O O O O O O Si O O Hf O O O O O O O Hf O O Hf O O Hf Hf Hf Hf O O O O O Hf O O O O O Hf O Hf Hf Hf O Hf O Hf Hf O O O Hf O Hf Hf O O O O Hf O O O O O O Hf O O Hf O O Hf O O Hf Hf O O O Sr Y Sr Y O O Y Y O O O O Y O O O O O Y", "tags": "1000110001011011010110111001100111110001110011100010011110000100000001001121121222111222111222112121122121211221121121122122122221122211211222111111111111111111111", "positions_angstrom": [[0.975, 3.071, 10.357], [8.499, 0.38, 6.402], [6.005, 5.307, 7.994], [9.253, 5.872, 6.937], [6.554, 2.214, 11.969], [7.047, 3.632, 9.768], [2.183, 1.842, 8.182], [8.112, 10.235, 7.845], [0.698, 2.908, 6.262], [6.69, 9.169, 9.706], [9.8, 2.844, 7.109], [9.048, 6.696, 13.476], [0.961, 1.819, 9.309], [5.594, 0.103, 7.375], [3.88, 3.866, 12.552], [8.859, 1.936, 10.865], [1.512, 9.627, 7.851], [7.455, 8.613, 11.076], [10.091, 1.973, 8.446], [9.618, 7.047, 9.713], [4.456, 4.123, 9.886], [7.318, 10.379, 5.39], [6.559, 1.14, 9.579], [3.806, 4.828, 11.233], [8.412, 9.588, 12.002], [7.854, 5.862, 6.104], [1.434, 7.113, 6.088], [0.051, 8.38, 9.867], [2.648, 8.658, 9.821], [1.994, 0.681, 5.822], [9.397, 4.352, 7.475], [1.198, 0.446, 14.717], [1.262, 9.252, 10.491], [0.711, 4.603, 10.952], [0.169, 9.741, 14.166], [6.349, 8.111, 12.166], [5.011, 2.874, 6.187], [5.503, 6.865, 5.886], [4.252, 7.87, 5.894], [8.321, 7.308, 10.63], [3.911, 8.397, 13.02], [0.986, 0.431, 10.266], [9.069, 6.907, 8.2], [4.816, 9.271, 5.178], [2.224, 5.185, 11.039], [4.557, 6.248, 11.484], [7.286, 2.68, 13.407], [2.5, 8.381, 8.243], [2.096, 2.129, 6.578], [8.59, 2.023, 6.379], [5.046, 7.274, 12.675], [5.71, 4.23, 5.606], [5.738, 3.947, 8.87], [9.25, 5.1, 13.442], [7.863, 4.204, 13.248], [7.345, 2.211, 10.51], [10.402, 5.663, 10.027], [1.685, 7.072, 7.707], [0.053, 6.23, 5.969], [9.991, 10.393, 6.096], [1.025, 9.971, 6.321], [6.013, 2.334, 14.384], [6.66, 10.376, 8.557], [6.28, 5.552, 6.393], [3.852, 8.416, 7.361], [5.303, 1.534, 5.305], [3.381, 3.003, 6.153], [5.571, 2.79, 7.731], [1.128, 8.597, 5.493], [2.708, 10.451, 14.352], [5.718, 0.02, 5.752], [2.946, 6.941, 5.402], [6.655, 0.04, 18.011], [8.126, 9.044, 17.584], [6.422, 9.245, 22.002], [8.161, 3.1, 16.578], [8.402, 7.864, 19.39], [6.42, 3.998, 22.003], [9.896, 4.769, 14.891], [8.173, 3.672, 23.814], [8.172, 8.924, 23.815], [4.67, 5.113, 22.296], [0.826, 1.769, 13.86], [1.08, 10.481, 20.162], [9.915, 1.279, 19.665], [9.921, 9.247, 21.998], [1.179, 1.23, 23.761], [8.171, 10.361, 22.288], [1.359, 3.939, 18.572], [2.75, 1.144, 19.689], [8.309, 4.017, 18.388], [9.924, 1.272, 21.807], [4.673, 1.23, 23.761], [2.918, 4.0, 22.004], [6.554, 5.146, 18.225], [9.74, 10.313, 18.16], [4.672, 10.36, 22.289], [4.663, 0.411, 20.126], [1.169, 3.67, 23.822], [1.14, 7.746, 18.91], [6.572, 7.764, 17.708], [6.421, 6.523, 21.812], [2.921, 7.776, 23.393], [8.258, 5.382, 20.139], [2.921, 2.523, 23.388], [4.687, 4.158, 18.115], [9.922, 2.526, 23.389], [1.145, 2.466, 20.0], [2.136, 8.436, 13.872], [1.167, 8.923, 23.816], [1.171, 5.111, 22.296], [9.952, 6.665, 19.699], [7.559, 9.862, 15.722], [2.924, 1.276, 21.801], [8.185, 0.101, 20.242], [2.995, 6.667, 19.703], [4.667, 3.67, 23.817], [6.483, 6.745, 19.46], [1.027, 9.444, 17.592], [9.924, 3.995, 22.002], [8.164, 1.233, 23.759], [9.952, 5.39, 18.109], [1.177, 6.483, 23.765], [1.17, 10.363, 22.288], [9.566, 8.055, 16.453], [2.926, 6.526, 21.809], [2.92, 9.251, 22.006], [9.921, 6.522, 21.812], [8.173, 6.482, 23.767], [10.153, 2.768, 18.118], [6.54, 1.181, 19.683], [6.42, 1.273, 21.803], [4.672, 8.92, 23.815], [6.422, 7.774, 23.393], [1.332, 9.088, 12.067], [8.169, 2.556, 19.721], [9.922, 7.778, 23.391], [1.196, 5.357, 20.165], [4.646, 5.303, 20.102], [6.419, 2.525, 23.386], [8.173, 5.112, 22.294], [4.672, 6.48, 23.771], [4.593, 7.796, 19.444], [1.336, 4.131, 16.523], [4.66, 9.122, 17.462], [0.595, 6.232, 16.108], [4.233, 1.488, 12.926], [6.82, 1.531, 16.282], [2.704, 10.346, 18.12], [4.54, 4.12, 16.212], [9.864, 0.812, 12.327], [8.709, 8.651, 14.301], [3.17, 2.854, 18.623], [2.916, 5.503, 18.119], [0.849, 0.716, 16.257], [5.931, 2.522, 18.245], [3.769, 5.029, 14.508], [10.355, 4.53, 12.326], [8.522, 1.734, 13.89], [2.041, 6.466, 14.33], [5.276, 6.427, 14.016], [1.833, 8.412, 16.048], [10.262, 2.787, 15.799]]}, "structure_after_r2SCAN": {"cell_angstrom": [10.5, 10.5, 29.0], "elements": "O Si O Si O O O O O O Si O Si O O O O Si O Si O O O Si O O Si O O O O Si Si Si O O Si O Si O O O O O O O Si Si Si O Si O Si Si O Si O O O O Si O Si Si O O O O O O Si O O Hf O O O O O O O Hf O O Hf O O Hf Hf Hf Hf O O O O O Hf O O O O O Hf O Hf Hf Hf O Hf O Hf Hf O O O Hf O Hf Hf O O O O Hf O O O O O O Hf O O Hf O O Hf O O Hf Hf O O O Sr Y Sr Y O O Y Y O O O O Y O O O O O Y", "tags": "1000110001011011010110111001100111110001110011100010011110000100000001001121121222111222111222112121122121211221121121122122122221122211211222111111111111111111111", "positions_angstrom": [[1.013, 3.11, 10.307], [8.499, 0.38, 6.402], [6.005, 5.307, 7.994], [9.253, 5.872, 6.937], [6.601, 2.226, 11.862], [7.091, 3.652, 9.707], [2.183, 1.842, 8.182], [8.112, 10.235, 7.845], [0.698, 2.908, 6.262], [6.621, 9.176, 9.705], [9.8, 2.844, 7.109], [9.055, 6.701, 13.24], [0.962, 1.846, 9.294], [5.594, 0.103, 7.375], [3.834, 3.868, 12.529], [8.923, 1.945, 10.786], [1.512, 9.627, 7.851], [7.401, 8.6, 11.064], [10.091, 1.973, 8.446], [9.593, 7.065, 9.711], [4.461, 4.082, 9.88], [7.318, 10.379, 5.39], [6.604, 1.16, 9.528], [3.814, 4.823, 11.21], [8.377, 9.601, 11.932], [7.854, 5.862, 6.104], [1.434, 7.113, 6.088], [0.002, 8.416, 9.804], [2.623, 8.664, 9.819], [1.994, 0.681, 5.822], [9.397, 4.352, 7.475], [1.325, 0.475, 14.605], [1.217, 9.277, 10.425], [0.738, 4.629, 10.918], [0.245, 9.778, 14.139], [6.34, 8.068, 12.191], [5.011, 2.874, 6.187], [5.503, 6.865, 5.886], [4.252, 7.87, 5.894], [8.271, 7.314, 10.582], [3.835, 8.442, 12.747], [0.991, 0.454, 10.215], [9.069, 6.907, 8.2], [4.816, 9.271, 5.178], [2.246, 5.223, 10.976], [4.621, 6.211, 11.425], [7.326, 2.691, 13.286], [2.5, 8.381, 8.243], [2.096, 2.129, 6.578], [8.59, 2.023, 6.379], [4.963, 7.278, 12.628], [5.71, 4.23, 5.606], [5.738, 3.947, 8.87], [9.238, 5.117, 13.32], [7.854, 4.226, 13.116], [7.411, 2.231, 10.432], [10.405, 5.705, 10.034], [1.685, 7.072, 7.707], [0.053, 6.23, 5.969], [9.991, 10.393, 6.096], [1.025, 9.971, 6.321], [6.061, 2.271, 14.226], [6.66, 10.376, 8.557], [6.28, 5.552, 6.393], [3.852, 8.416, 7.361], [5.303, 1.534, 5.305], [3.381, 3.003, 6.153], [5.571, 2.79, 7.731], [1.128, 8.597, 5.493], [2.812, 10.456, 14.206], [5.718, 0.02, 5.752], [2.946, 6.941, 5.402], [6.701, -0.068, 17.746], [8.222, 9.013, 17.37], [6.576, 9.186, 21.667], [8.246, 3.019, 16.324], [8.525, 7.803, 19.117], [6.573, 3.939, 21.668], [9.833, 4.826, 14.794], [8.326, 3.613, 23.479], [8.326, 8.864, 23.48], [4.824, 5.053, 21.962], [0.918, 1.754, 13.69], [1.255, 10.402, 19.724], [10.05, 1.263, 19.326], [10.074, 9.187, 21.664], [1.332, 1.17, 23.427], [8.324, 10.302, 21.954], [1.527, 3.889, 18.227], [2.952, 1.104, 19.353], [8.443, 3.97, 18.094], [10.078, 1.212, 21.473], [4.826, 1.17, 23.426], [3.072, 3.94, 21.669], [6.697, 5.096, 17.917], [9.873, 10.293, 17.844], [4.826, 10.3, 21.955], [4.813, 0.366, 19.857], [1.323, 3.61, 23.487], [1.265, 7.685, 18.634], [6.719, 7.682, 17.399], [6.575, 6.463, 21.477], [3.074, 7.716, 23.058], [8.41, 5.313, 19.826], [3.074, 2.464, 23.054], [4.852, 4.106, 17.823], [10.075, 2.466, 23.055], [1.3, 2.399, 19.648], [2.122, 8.447, 13.735], [1.32, 8.864, 23.481], [1.325, 5.051, 21.961], [10.081, 6.608, 19.397], [7.59, 9.819, 15.488], [3.077, 1.217, 21.467], [8.337, 0.024, 19.895], [3.14, 6.618, 19.372], [4.82, 3.611, 23.482], [6.6, 6.688, 19.146], [1.238, 9.495, 17.478], [10.078, 3.936, 21.668], [8.318, 1.174, 23.424], [10.076, 5.355, 17.798], [1.331, 6.423, 23.431], [1.324, 10.303, 21.954], [9.561, 7.979, 16.18], [3.079, 6.466, 21.474], [3.073, 9.191, 21.672], [10.074, 6.462, 21.477], [8.327, 6.422, 23.432], [10.292, 2.784, 17.8], [6.673, 1.1, 19.379], [6.573, 1.213, 21.468], [4.826, 8.86, 23.48], [6.576, 7.714, 23.059], [1.201, 9.146, 11.998], [8.321, 2.487, 19.407], [10.075, 7.719, 23.056], [1.346, 5.28, 19.824], [4.791, 5.264, 19.781], [6.573, 2.465, 23.052], [8.327, 5.052, 21.959], [4.825, 6.42, 23.436], [4.715, 7.737, 19.054], [1.532, 4.149, 16.136], [4.765, 8.886, 16.886], [0.576, 6.302, 15.924], [4.292, 1.483, 12.783], [6.887, 1.454, 16.057], [3.006, 10.294, 17.807], [4.69, 4.008, 15.939], [9.903, 0.781, 12.243], [8.762, 8.627, 14.13], [3.323, 2.816, 18.311], [3.078, 5.459, 17.777], [1.067, 0.808, 16.143], [6.059, 2.47, 18.003], [3.525, 4.944, 14.508], [10.391, 4.488, 12.285], [8.6, 1.782, 13.759], [1.891, 6.51, 14.1], [4.969, 6.512, 14.038], [1.96, 8.405, 15.909], [10.332, 2.809, 15.515]]}, "run_times": ["melt and quench of 2 cells with the learned potential PET-MAD, 64 runs (163 atoms): 2,223 to 6,086 s each on 4 vCPUs (AMD EPYC, Intel Xeon).", "r²SCAN relaxation, 128 runs (163 atoms): 107 to 1,267 s each on 16 vCPUs (AMD EPYC, Intel Xeon).", "HSE06 single point, 4 runs (163 atoms): 440 to 743 s each on 16 vCPUs (AMD EPYC)."]}